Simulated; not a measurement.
{"step": "Si–H → H in one of that atom's back bonds, in a cell of charge −1", "site": "a dangling bond on Si, backed by two Si and one Ge (a centre of the Pb family)", "place": "0.9 Å into the Si₀.₇₅Ge₀.₂₅ from interface 1, strained Si₀.₇₅Ge₀.₂₅(001) under SiO₂", "stack": "SiO₂ on strained Si₀.₇₅Ge₀.₂₅(001)", "series": ["H that leaves one passivated site, to end in a back bond (at H106, a dangling bond on Si, backed by two Si and one Ge (a centre of the Pb family)) in a stack of SiO₂ on strained Si₀.₇₅Ge₀.₂₅(001), by the charge", "the step X–H → H in one of that atom's back bonds, in a cell of charge −1 (X is the site's own atom), at the dangling bonds in a stack of SiO₂ on strained Si₀.₇₅Ge₀.₂₅(001)"], "model": "The clean cell has 208 atoms and is 10.9 × 10.9 Å in the plane. It repeats 18 Å of Si₀.₇₅Ge₀.₂₅ and 12 Å of amorphous SiO₂, with no vacuum. In the plane the Si₀.₇₅Ge₀.₂₅ has r²SCAN's lattice constant of Si (a = 5.444 Å). The alloy is ordered, but its atoms that bond to the film's anions are all Si, and so are those that bear H. Its band edges are those of a 16-atom cell of another order, which in r²SCAN lay within 0.06 eV (about 10% of the gap) of the mean of six random 64-atom ones. The film is one small, fully bonded network of about 2.2 g/cm³, which stands in for the glass. The channel's atoms with one, two and three bonds to O number 2, 5 and 2 at interface 1, and 2, 5 and 0 at interface 2. The cell has the bonds of a model of SiO₂ on Si(001). That is one of 48 networks that were annealed by switching bonds under a model of springs, with six H atoms on chosen sorts of site. The learned potential PET-MAD relaxed the lowest, and r²SCAN chose among eight for a low energy, a clean gap, a small field in the channel and a usual density. The cell was aged until 47 anneals and pushes with PET-MAD proposed nothing that r²SCAN put 0.01 eV lower. r²SCAN then relaxed its atoms and its period. A real interface has many local structures, and this is only one. The disorder of so small a cell leaves a built-in field of about 0.5 V/nm in the film, in HSE06, which shifts its levels with depth. The alloy's order has two planes of pure Si and two of half Ge in turn, which a trend with depth will follow. The three planes beside interface 2 have no Ge.", "method": "Plane-wave PAW DFT in our DFT code, with waves that fade out about a cutoff of 510 eV and end at 561, the one k-point (¼, ¼, ¼) and 0.01 eV of Gaussian smearing. A model of springs sketched routes for this step, with its possible partners and the sides from which they meet. PET-MAD and another learned potential followed those, and proposed 4 routes. The meta-GGA r²SCAN took a single point at each one's top, and relaxed the ends of each, with all atoms free in a fixed lattice. It ran a climbing-image nudged elastic band of five inner images on 1 of them. The values in the screened hybrid HSE06 and the double range-separated hybrid HISS are single points on r²SCAN's structures. A charge's periodic images are removed by this study's own solution of Komsa and Pasquarello's model for layered dielectrics. A band edge is the bulk's in the same functional, lined up by the potential in its layer. Every functional's start, top and end were solved with a search for lower electronic states. This is one step at one site of one model, and another mechanism can be lower. The energies have no vibrations, tunnelling or temperature.", "known_errors": "Against 10 measured activation energies of H₂'s reaction with dangling bonds and of the H's loss, with zero-point terms, HSE06 was 0.35 eV off on average (16% of their size). That missed our marks, but beat predicting no change between like cases. The others' mean misses were: HISS 0.36 eV (17%), r²SCAN 0.39 eV (18%). At the Si and Ge of a channel, its barriers counted from H₂ in the gas were on average 0.33 eV too low (21%), and its energies to free an H atom 0.48 eV too high (18%). Some of the measured barriers count from H₂ dissolved in the oxide, which could move that first error by 0.1 eV (6%) either way. Those are all in Si, SiGe, SiC or SiO₂, and no other material's, passivant's or step's energy was checked. In 162 cases drawn at random, a wider search from another seed found a top over 0.1 eV lower in r²SCAN for 11, by up to 1.05 eV (65% of its barrier). In 124 cases, VASP's r²SCAN barrier on the same structures differed by 0.01 eV on average (0.9%).", "notes": ["The hybrids' values are single points on r²SCAN's path.", "In HSE06, HISS and r²SCAN throughout the step a carrier stays in the stack's own bands, or on atoms further from the site, so the reacting atoms have another charge than the cell's, and the energies have no correction."], "conventions": "The reaction energy is the end's less the start's. Each is this route's own local minimum, with the reactants or the products side by side, and their lowest form can lie well under it. Atoms keep their numbers in the clean stack, but for added ones and the site's own H, which follow those, and z runs across the layers. Each near atom is given in one periodic image, so a bond may cross the cell's edge. An IAO charge is an atom's charge in our DFT code's intrinsic atomic orbitals. This thin cell's gap is wider than the bulk's, so it can hold a carrier on atoms that it would leave in a thick layer.", "bonds_in_r²SCAN": {"broken": ["Si100–Si105"], "formed": ["Si105–H209"]}, "barrier_eV": {"HSE06": 1.77, "HISS": 1.96, "r²SCAN": 1.72}, "reverse_barrier_eV": {"HSE06": 0.07, "HISS": 0.11, "r²SCAN": 0.05}, "reaction_energy_eV": {"HSE06": 1.71, "HISS": 1.84, "r²SCAN": 1.67}, "agreement_of_the_functionals": {"spread_of_the_barrier": "0.24 eV, or 14% of HSE06's barrier", "all_give_the_reaction_energy_one_sign": true}, "paths": {"r²SCAN": {"distance_along_it_angstrom": [0.0, 0.57, 1.14, 1.68, 2.24, 2.67, 3.14], "uncorrected_energy_eV": [0.0, 0.1, 0.52, 1.36, 1.72, 1.69, 1.67], "lengths_angstrom": {"Si100–Si105": [2.3, 2.28, 2.27, 2.42, 2.74, 2.88, 2.91], "Si105–H209": [3.13, 2.91, 2.49, 1.99, 1.66, 1.58, 1.55]}}}, "hydrogen's_vibrations_in_r²SCAN": {"moving_atoms_with_all_others_held": ["H209"], "harmonic_modes_per_cm": {"start": [583, 615, 2143], "top": [450, 1070, 1829], "end": [426, 1104, 1935]}, "note": "The top's unstable mode needs atoms that are held here, so it isn't among these, and the top's zero-point term keeps a mode too many.", "zero_point_energy_to_add_eV": {"barrier": {"H": 0.0, "D": 0.0}, "reverse_barrier": {"H": -0.007, "D": -0.005}, "reaction_energy": {"H": 0.008, "D": 0.005}}}, "rates": {"about": "Estimates as (kT/h) exp(−barrier/kT), with any zero-point term above, and with no entropy or tunnelling. They are for atoms that already lie as at that end, so the supply of a reactant isn't in them. A barrier under 0.15 eV has none, nor has a path with no top between its ends, or an end that is held or that lies over a dip. The isotope ratio is from the harmonic partition functions of the modes above. An error of 0.1 eV is a factor of 18 at 125 °C, and of 6 at 400 °C.", "forward at 125 °C": {"log10_per_second": {"HSE06": -9.5, "HISS": -11.9, "r²SCAN": -8.9}, "spread_in_decades": 3.0, "rate_over_that_with_D_for_every_moving_H": 1.0}, "forward at 400 °C": {"log10_per_second": {"HSE06": -0.1, "HISS": -1.5, "r²SCAN": 0.3}, "spread_in_decades": 1.8, "rate_over_that_with_D_for_every_moving_H": 1.0}}, "electrons_in_HSE06": {"gap of Si₀.₇₅Ge₀.₂₅, eV": 0.91, "start": {"iao_charges": {"H209": -0.06, "Si100": 0.06, "Si105": 1.05}, "hirshfeld_spins": {"Si32": 0.02, "Si8": 0.02, "Si38": 0.02, "Ge39": 0.02}}, "top": {"iao_charges": {"H209": -0.08, "Si100": -0.04, "Si105": 1.14}, "hirshfeld_spins": {"Si32": 0.02, "Si8": 0.02, "Si38": 0.01, "Ge39": 0.01}}, "end": {"iao_charges": {"H209": -0.13, "Si100": 0.0, "Si105": 1.22}, "hirshfeld_spins": {"Si8": 0.02, "Si32": 0.02, "Si38": 0.02, "Si24": 0.01}}}, "ends_in_r²SCAN": {"start": [{"atom": "H209", "bonds_angstrom": {"Si100": 1.49}}, {"atom": "Si100", "bonds_angstrom": {"H209": 1.49, "Si105": 2.302, "Si92": 2.321, "Ge93": 2.399}, "bond_angles_degrees": [99.7, 108.9, 109.6, 111.5, 112.2, 114.3]}, {"atom": "Si105", "bonds_angstrom": {"O200": 1.653, "O174": 1.659, "Si100": 2.302, "Ge103": 2.387}, "bond_angles_degrees": [101.6, 101.8, 104.5, 111.0, 116.7, 121.9]}], "end": [{"atom": "H209", "bonds_angstrom": {"Si105": 1.551, "Si100": 1.667}, "bond_angles_degrees": [129.7]}, {"atom": "Si100", "bonds_angstrom": {"H209": 1.667, "Si92": 2.38, "Ge93": 2.451}, "bond_angles_degrees": [79.1, 101.1, 103.3]}, {"atom": "Si105", "bonds_angstrom": {"H209": 1.551, "O174": 1.635, "O200": 1.639, "Ge103": 2.357}, "bond_angles_degrees": [99.0, 103.5, 105.8, 106.7, 113.8, 124.8]}]}, "near_atoms_in_r²SCAN_angstrom": {"start": {"H209": [-0.8, 1.35, -0.59], "Si100": [0.13, 0.43, -1.31], "Si105": [1.51, -0.61, 0.21], "O200": [0.93, -1.64, 1.36], "O174": [2.11, 0.68, 1.06], "Si92": [-1.02, -1.02, -2.71], "Si135": [1.81, 1.24, 2.55], "O190": [-2.72, -1.96, 0.04], "Si117": [0.73, -1.5, 2.97], "Ge93": [1.75, 1.74, -2.5], "O206": [1.1, 0.03, 3.38], "Si99": [-2.02, -2.61, -1.29], "O172": [0.82, 2.51, 2.62], "O208": [-0.8, -3.57, -0.75], "Ge103": [3.11, -2.0, -0.91], "O107": [-2.76, 2.59, -2.09], "O197": [-3.51, 2.94, 0.37], "O108": [-1.51, 4.33, -0.96], "Si83": [-2.41, 0.25, -4.09], "O144": [4.54, 1.73, -0.75], "Si97": [-3.02, 3.72, -0.96], "Si82": [0.35, 3.13, -3.85], "Si89": [-3.82, 1.57, -2.82], "Si125": [4.18, -3.14, 0.97], "O201": [3.92, -2.83, 2.57]}, "top, those over 0.1 Å from the start": {"H209": [0.0, 0.0, 0.0], "Si100": [-0.26, 0.81, -1.33], "O200": [1.04, -1.67, 1.36], "Ge93": [1.73, 1.69, -2.41], "O107": [-2.8, 2.67, -2.15]}, "end, those over 0.1 Å from the start": {"H209": [0.27, -0.5, -0.42], "Si100": [-0.3, 0.84, -1.25], "Si105": [1.64, -0.72, 0.28], "O200": [1.15, -1.73, 1.47], "O174": [2.0, 0.7, 1.0], "Si92": [-1.0, -0.92, -2.69], "Si117": [0.82, -1.5, 3.05], "Ge93": [1.69, 1.65, -2.43]}}, "other_routes_in_r²SCAN": ["Its end relaxed to the start's bonds, or most of the way.", "Its end relaxed to the start's bonds, or most of the way."], "run_times": ["r²SCAN relaxation in our DFT code (208 atoms): 37 s on 16 vCPUs (AMD EPYC).", "r²SCAN single point with a search for lower states in our DFT code, 4 runs (208 atoms): 97 to 424 s each on 16 vCPUs (AMD EPYC, Intel Xeon).", "sketches of the reaction's routes from a model of springs: 7 s on 2 vCPUs (AMD EPYC).", "searches for saddles and their ends with a learned potential, and not DFT (208 atoms): 18 s on one shared H100.", "r²SCAN single point in our DFT code, 4 runs (208 atoms): 63 to 175 s each on 16 vCPUs (AMD EPYC, AMD EPYC 9755, Intel Xeon).", "r²SCAN relaxation of a reaction's end in our DFT code, 7 runs (208 atoms): 175 to 255 s each on 16 vCPUs (AMD EPYC, Intel Xeon).", "search of the reaction's routes with the learned potential PET-MAD (208 atoms): 831 s on 16 vCPUs (AMD EPYC).", "r²SCAN elastic band in our DFT code (208 atoms): 1,669 s on 16 vCPUs (Intel Xeon).", "HSE06 single point with a search for lower states in our DFT code, 4 runs (208 atoms): 424 to 860 s each on 32 vCPUs (AMD EPYC, Intel Xeon).", "HISS single point with a search for lower states in our DFT code, 4 runs (208 atoms): 453 to 621 s each on 32 vCPUs (AMD EPYC).", "r²SCAN displacements of hydrogen in our DFT code, 3 runs (208 atoms): 399 to 452 s each on 16 vCPUs (AMD EPYC, AMD EPYC 9755, Intel Xeon)."]}